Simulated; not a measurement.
{"material": "amorphous SiO₂/largely crystalline HfO₂ with an oxide layer of 75% Ga and 25% Nb", "family": "dipole layers between amorphous silica and largely crystalline hafnia", "design": {"dopant": "Nb", "codopant": "Ga", "share": 75}, "added_cations_1e14_per_cm2": {"Ga": 5.44, "Nb": 1.81}, "method": "Learned potentials made this structure. NEP89 quenched the two films, and PET-MAD relaxed them, and then, with every mass set to 25 u, melted the middle of the stack at 5000 K, held it at 3200 K for 4.5 ps, cooled it to 1400 K in 9 ps and then to 100 K, and relaxed it. r²SCAN at 500 eV (PAW, Γ point, dipole correction) then relaxed it for up to 12 steps, towards 0.12 eV/Å. Atoms tagged 0 stayed where the potentials put them, and those tagged 2 moved as one body. The undoped stacks' and crystalline oxides' values were calculated beforehand in the DFT code, with the same PAW files. A threshold shift is the vacuum step of a blank, which is the same stack with a layer of HfO₂, less this stack's.", "check_against_measurements": "This method missed its check: for six elements, differences between mean shifts were 0.32 V off, where 0.25 was allowed and predicting no change gives 0.44. That supports a large change's direction, and not its size. The other quantities are unchecked. No measured shift was compared for Ga. No measured shift was compared for Nb.", "limits": "There is no silicon channel, gate metal or fixed charge, and the layer was put at the interface by hand. The potentials have no explicit long-range electrostatics. PET-MAD's energies favour large dipoles more than r²SCAN's do, so it probably exaggerates differences between layers. The slab's free faces can set its gap. The melt's height is fixed by an assumed volume for each oxide, which the added thickness mostly repeats.", "note": "This is one small glass. Its step scatters from glass to glass by 0.6 to 1.2 V, depending on the layer, so only the mean of many is a prediction. A state's shares are as the DFT code divides it among the atoms, and another division would give other shares.", "zero_of_the_shifts": "The blank only adds HfO₂ to HfO₂, which should shift nothing, yet its vacuum step lies 0.26 ± 0.05 V from that of the stack with no layer, for an unknown cause. So the zero of these shifts is unsure by about that much, and those from the blank were mostly more negative than the measured ones.", "threshold_shift_of_all_cells_V": {"mean": 0.107, "standard_error": 0.062, "cells": 126, "mean_from_the_stack_with_no_layer": 0.369}, "r2SCAN": {"vacuum_step_hafnia_less_silica_eV": -2.43, "slab_gap_eV": 3.496, "highest_filled_state_shares": {"Si": 0.05, "O": 0.95, "Hf": 0.01, "Nb": 0.0, "Ga": 0.0}, "lowest_empty_state_shares": {"Si": 0.0, "O": 0.37, "Hf": 0.15, "Nb": 0.41, "Ga": 0.06}, "threshold_shift_V": 0.904, "largest_force_left_eV_per_angstrom": 0.119, "dopants": {"Ga": {"effective_coordination_number": 4.22, "oxygen_bond_angstrom": 1.872, "share_of_its_oxygens_on_Si": 0.32, "share_of_its_oxygens_on_Hf": 0.73}, "Nb": {"effective_coordination_number": 3.94, "oxygen_bond_angstrom": 1.874, "share_of_its_oxygens_on_Si": 0.0, "share_of_its_oxygens_on_Hf": 0.62}}, "Si_O_Si_bridges": 43, "oxygens_on_one_Si": 12, "O_O_bonds": 0}, "structure_from_the_learned_potentials": {"cell_angstrom": [10.5, 10.5, 29.0], "elements": "Si Si O O Si O Si O Si Si O O O O O O Si O O Si O O Si O O O O O Si O O O O Si O O Si Si O O Si O Si Si O O Si Si O O O O O O Si O O O O O O O Si O O Si O Si Si O O Si O O O Hf Hf O Hf Hf O Hf Hf O O O O O O Hf O O O O O O O O O Hf Hf O O O Hf Hf O O O Hf O O O O Hf O Hf O O Hf Hf O Hf Hf Hf Hf O O O O O Hf O Hf O O O O O Hf O O O Hf O O O Nb Ga O O Nb O Ga O Ga O Ga O O O Ga O O O Ga", "tags": "1010111100011110001000011011000000011001111000111010100111000110000100011122122211121221221112212221211211121222212111221211212111222211212111221111111111111111111111", "positions_angstrom": [[0.089, 4.388, 11.776], [3.743, 7.962, 6.255], [9.397, 7.319, 13.179], [6.683, 7.696, 8.15], [8.75, 8.433, 12.083], [1.185, 7.663, 9.621], [5.917, 8.321, 11.24], [2.728, 5.623, 9.312], [7.82, 4.75, 7.308], [2.595, 2.684, 7.585], [5.491, 1.182, 6.422], [2.831, 2.009, 12.208], [4.731, 8.415, 12.31], [9.687, 4.859, 15.412], [6.085, 9.507, 10.161], [7.615, 5.301, 8.827], [2.109, 6.927, 8.565], [10.08, 1.79, 8.421], [6.062, 6.868, 10.53], [6.416, 6.373, 9.035], [4.412, 10.348, 8.384], [3.906, 3.559, 7.904], [4.159, 0.345, 6.847], [2.011, 1.956, 14.682], [4.494, 0.4, 13.544], [9.396, 4.462, 7.145], [5.196, 2.891, 12.899], [4.798, 1.032, 10.93], [6.806, 7.455, 6.538], [1.114, 6.364, 7.433], [6.284, 1.548, 8.918], [2.072, 2.208, 9.021], [2.573, 7.153, 5.403], [4.028, 4.717, 9.025], [5.128, 5.672, 8.372], [0.21, 3.748, 10.273], [10.231, 8.372, 9.613], [6.64, 1.864, 7.353], [7.368, 5.939, 6.283], [0.74, 5.892, 11.867], [1.489, 1.965, 13.123], [9.059, 4.636, 12.288], [0.221, 10.295, 11.704], [9.496, 8.738, 6.61], [3.752, 9.564, 5.955], [1.523, 3.654, 6.911], [4.349, 1.537, 12.372], [0.557, 2.238, 9.673], [4.675, 4.076, 10.346], [0.493, 5.216, 5.215], [7.148, 8.447, 12.339], [6.892, 3.44, 7.075], [6.419, 5.442, 12.869], [9.544, 8.254, 8.172], [1.056, 6.641, 5.841], [9.097, 7.766, 10.642], [0.046, 9.854, 10.079], [0.466, 1.382, 11.045], [3.296, 7.754, 7.82], [2.926, 1.389, 6.694], [8.011, 1.134, 6.955], [0.816, 0.467, 13.142], [0.616, 7.218, 12.822], [10.473, 7.84, 5.658], [5.292, 7.533, 5.923], [9.605, 1.288, 6.927], [10.063, 10.273, 6.545], [5.388, 0.365, 9.589], [0.107, 3.94, 6.207], [7.954, 8.522, 6.068], [10.096, 2.412, 5.819], [6.022, 0.715, 16.329], [0.468, 2.071, 20.172], [8.561, 9.575, 19.937], [1.86, 4.041, 21.968], [8.58, 0.54, 23.35], [8.789, 2.943, 15.98], [4.579, 7.546, 21.774], [3.333, 0.542, 23.359], [5.994, 2.292, 22.249], [5.629, 2.205, 20.179], [0.709, 0.181, 15.908], [8.112, 5.472, 13.728], [9.831, 4.044, 21.763], [10.342, 3.258, 17.353], [9.83, 0.543, 21.767], [4.629, 2.296, 23.726], [5.77, 9.3, 20.121], [4.579, 0.546, 21.772], [0.747, 5.792, 22.249], [9.814, 1.502, 15.278], [7.062, 4.41, 17.238], [10.369, 0.67, 17.991], [9.828, 7.544, 21.764], [1.86, 7.544, 21.969], [4.896, 4.93, 15.397], [9.878, 2.295, 23.724], [7.438, 9.293, 23.773], [7.437, 5.788, 23.778], [4.448, 7.542, 19.555], [5.994, 9.292, 22.251], [4.896, 4.187, 18.478], [1.438, 6.925, 14.169], [2.187, 2.293, 23.785], [9.357, 0.93, 19.696], [1.391, 2.122, 18.372], [4.085, 7.729, 15.003], [2.188, 9.293, 23.784], [2.004, 4.066, 18.364], [3.332, 7.543, 23.361], [7.109, 0.542, 21.958], [4.579, 4.05, 21.774], [1.859, 0.543, 21.971], [2.393, 9.788, 15.162], [0.746, 2.292, 22.253], [7.349, 1.727, 16.758], [6.54, 2.809, 18.418], [6.328, 6.835, 19.42], [9.878, 9.289, 23.724], [8.583, 7.539, 23.35], [5.443, 8.931, 14.135], [7.436, 2.29, 23.772], [4.512, 0.511, 19.633], [3.272, 8.733, 16.729], [0.746, 9.292, 22.252], [3.211, 5.974, 14.451], [7.11, 4.043, 21.959], [3.57, 5.319, 12.745], [0.844, 8.657, 12.146], [5.059, 1.951, 15.634], [7.106, 7.54, 21.966], [3.332, 4.042, 23.36], [9.878, 5.79, 23.721], [8.582, 4.04, 23.348], [3.302, 5.997, 20.049], [3.052, 1.936, 19.611], [4.629, 5.793, 23.735], [9.169, 9.967, 12.25], [2.186, 5.793, 23.78], [3.462, 4.061, 19.78], [8.174, 2.393, 19.375], [7.092, 9.253, 17.463], [4.631, 9.295, 23.73], [5.992, 5.79, 22.257], [9.71, 9.066, 15.885], [3.621, 9.267, 18.759], [4.382, 6.974, 17.532], [0.736, 4.801, 16.59], [5.047, 4.638, 11.979], [8.939, 7.442, 18.228], [1.357, 9.018, 17.302], [7.529, 8.348, 19.012], [0.715, 3.374, 12.893], [5.675, 3.418, 14.65], [0.828, 6.435, 17.36], [5.443, 5.405, 17.125], [4.761, 10.016, 16.085], [7.908, 9.017, 15.744], [2.203, 4.609, 15.558], [6.983, 7.706, 14.874], [7.498, 3.664, 14.56], [3.441, 0.909, 15.196], [2.337, 1.065, 16.983], [5.502, 0.985, 17.954], [6.859, 10.412, 15.063], [10.386, 7.989, 17.273]]}, "structure_after_r2SCAN": {"cell_angstrom": [10.5, 10.5, 29.0], "elements": "Si Si O O Si O Si O Si Si O O O O O O Si O O Si O O Si O O O O O Si O O O O Si O O Si Si O O Si O Si Si O O Si Si O O O O O O Si O O O O O O O Si O O Si O Si Si O O Si O O O Hf Hf O Hf Hf O Hf Hf O O O O O O Hf O O O O O O O O O Hf Hf O O O Hf Hf O O O Hf O O O O Hf O Hf O O Hf Hf O Hf Hf Hf Hf O O O O O Hf O Hf O O O O O Hf O O O Hf O O O Nb Ga O O Nb O Ga O Ga O Ga O O O Ga O O O Ga", "tags": "1010111100011110001000011011000000011001111000111010100111000110000100011122122211121221221112212221211211121222212111221211212111222211212111221111111111111111111111", "positions_angstrom": [[0.055, 4.419, 11.733], [3.743, 7.962, 6.255], [9.42, 7.364, 13.173], [6.683, 7.696, 8.15], [8.77, 8.46, 12.06], [1.199, 7.68, 9.618], [5.925, 8.336, 11.261], [2.729, 5.624, 9.315], [7.82, 4.75, 7.308], [2.595, 2.684, 7.585], [5.491, 1.182, 6.422], [2.812, 2.088, 12.229], [4.763, 8.464, 12.366], [9.711, 5.004, 15.273], [6.076, 9.534, 10.193], [7.615, 5.301, 8.827], [2.109, 6.927, 8.565], [10.08, 1.79, 8.421], [6.028, 6.884, 10.53], [6.416, 6.373, 9.035], [4.412, 10.348, 8.384], [3.906, 3.559, 7.904], [4.159, 0.345, 6.847], [1.913, 1.987, 14.671], [4.481, 0.485, 13.564], [9.396, 4.462, 7.145], [5.174, 2.968, 12.878], [4.766, 1.058, 10.932], [6.806, 7.455, 6.538], [1.114, 6.364, 7.433], [6.284, 1.548, 8.918], [2.072, 2.208, 9.021], [2.573, 7.153, 5.403], [4.028, 4.717, 9.025], [5.128, 5.672, 8.372], [0.206, 3.769, 10.243], [10.246, 8.382, 9.598], [6.64, 1.864, 7.353], [7.368, 5.939, 6.283], [0.733, 5.907, 11.851], [1.437, 1.99, 13.09], [9.019, 4.695, 12.208], [0.224, 10.317, 11.674], [9.496, 8.738, 6.61], [3.752, 9.564, 5.955], [1.523, 3.654, 6.911], [4.33, 1.608, 12.366], [0.556, 2.258, 9.656], [4.664, 4.061, 10.341], [0.493, 5.216, 5.215], [7.179, 8.43, 12.322], [6.892, 3.44, 7.075], [6.402, 5.488, 12.856], [9.544, 8.254, 8.172], [1.056, 6.641, 5.841], [9.118, 7.776, 10.632], [0.056, 9.87, 10.057], [0.463, 1.406, 11.029], [3.296, 7.754, 7.82], [2.926, 1.389, 6.694], [8.011, 1.134, 6.955], [0.822, 0.474, 13.105], [0.626, 7.242, 12.787], [10.473, 7.84, 5.658], [5.292, 7.533, 5.923], [9.605, 1.288, 6.927], [10.063, 10.273, 6.545], [5.374, 0.382, 9.596], [0.107, 3.94, 6.207], [7.954, 8.522, 6.068], [10.096, 2.412, 5.819], [5.996, 0.92, 16.309], [0.533, 2.334, 20.125], [8.596, 9.848, 19.892], [1.934, 4.327, 21.928], [8.653, 0.826, 23.31], [8.842, 3.076, 15.912], [4.652, 7.832, 21.735], [3.407, 0.828, 23.32], [6.068, 2.578, 22.209], [5.7, 2.455, 20.13], [0.666, 0.302, 15.992], [8.12, 5.564, 13.656], [9.904, 4.331, 21.724], [10.43, 3.475, 17.234], [9.903, 0.829, 21.728], [4.703, 2.582, 23.686], [5.859, 9.507, 20.119], [4.652, 0.832, 21.732], [0.82, 6.078, 22.21], [9.765, 1.56, 15.26], [7.134, 4.662, 17.223], [10.406, 0.933, 17.963], [9.902, 7.83, 21.725], [1.933, 7.83, 21.93], [4.925, 5.079, 15.358], [9.951, 2.581, 23.684], [7.511, 9.579, 23.734], [7.51, 6.074, 23.739], [4.55, 7.739, 19.552], [6.068, 9.578, 22.212], [4.935, 4.394, 18.403], [1.448, 6.96, 14.136], [2.26, 2.579, 23.745], [9.414, 1.185, 19.662], [1.465, 2.379, 18.326], [4.051, 7.863, 15.048], [2.261, 9.579, 23.744], [2.073, 4.309, 18.311], [3.405, 7.829, 23.321], [7.182, 0.828, 21.918], [4.653, 4.336, 21.734], [1.932, 0.829, 21.931], [2.322, 9.871, 15.236], [0.82, 2.578, 22.213], [7.328, 1.976, 16.687], [6.6, 3.043, 18.37], [6.378, 6.864, 19.75], [9.952, 9.575, 23.684], [8.656, 7.825, 23.311], [5.42, 9.026, 14.181], [7.509, 2.576, 23.733], [4.579, 0.718, 19.613], [3.248, 8.894, 16.781], [0.819, 9.578, 22.213], [3.252, 6.092, 14.396], [7.183, 4.329, 21.919], [3.602, 5.487, 12.68], [0.858, 8.68, 12.118], [5.04, 2.11, 15.594], [7.179, 7.826, 21.926], [3.405, 4.328, 23.32], [9.951, 6.076, 23.681], [8.656, 4.326, 23.309], [3.334, 6.246, 20.021], [3.13, 2.172, 19.56], [4.702, 6.079, 23.696], [9.168, 9.997, 12.212], [2.259, 6.079, 23.74], [3.521, 4.309, 19.717], [8.258, 2.658, 19.291], [7.147, 8.828, 17.638], [4.704, 9.581, 23.69], [6.065, 6.076, 22.217], [9.668, 9.142, 16.105], [3.687, 9.474, 18.79], [4.544, 7.173, 17.558], [0.785, 4.996, 16.407], [5.045, 4.712, 11.93], [9.259, 7.47, 18.672], [1.376, 9.233, 17.494], [7.717, 8.307, 19.29], [0.638, 3.39, 12.864], [5.687, 3.559, 14.589], [1.011, 6.672, 17.091], [5.513, 5.609, 17.051], [4.706, 10.2, 16.11], [7.871, 8.984, 15.894], [2.257, 4.642, 15.439], [6.956, 7.778, 14.878], [7.514, 3.768, 14.53], [3.392, 1.022, 15.202], [2.371, 1.233, 16.979], [5.608, 1.123, 17.951], [6.884, 10.449, 15.252], [10.464, 8.12, 17.468]]}, "run_times": ["melt and quench of 2 cells with the learned potential PET-MAD, 64 runs (166 atoms): 2,062 to 4,913 s each on 4 vCPUs (AMD EPYC, Intel Xeon).", "r²SCAN relaxation, 128 runs (166 atoms): 105 to 1,262 s each on 16 vCPUs (AMD EPYC, Intel Xeon).", "HSE06 single point, 4 runs (166 atoms): 441 to 734 s each on 16 vCPUs (AMD EPYC)."]}